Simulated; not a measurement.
{"formula": "CoRh2O4", "space_group": "Fd-3m", "property": "band gap", "method": {"name": "HSE06, without phonons or spin–orbit coupling", "program": "dft", "known_error": "In our tests on 44 magnetic insulators of 3d metals, HSE06 missed the measured gap, mostly an edge of absorption, by 0.7 eV on average, and was usually too wide."}, "notes": ["Excitations within a partly filled d shell can absorb light far below this gap.", "The remaining notes are on the crystal's structure and ground state.", "r²SCAN+U can choose the wrong magnetic order, or give one to a crystal that really has none."], "values": {"band_gap_eV": 2.72, "gap_type": "direct", "valence_top_at": "X", "conduction_bottom_at": "X", "least_direct_gap_eV": 2.72, "sizes_of_the_largest_moments_within_atomic_spheres_μB": {"Co": 2.52}}, "measured": ["Measured: ordered moment 3.11 μB (for Co, at 4 K, by neutron diffraction, on a powder).", "Measured: ordered moment 3.11 μB (cubic spinel, for Co, 4 K, neutron powder diffraction)."], "structure": {"origin_choice": 2, "cell": {"a": 8.528}, "sites": [["Co", "8a", 0.125, 0.125, 0.125], ["Rh", "16d", 0.5, 0.5, 0.5], ["O", "32e", 0.26, 0.26, 0.26]], "relaxed_in": "r²SCAN+U (U = 2.3 eV on Co)", "starting_structure": "a calculated one from the Materials Project"}, "ground_state": {"method": "r²SCAN+U", "program": "dft", "energy_above_hull_meV_per_atom": 0, "band_gap_eV": 1.28, "magnetic_order": "antiferromagnetic"}, "run_times": {"this_property": ["HSE06 single point (14 atoms, 4×4×4 k-mesh, spin-polarised): 49 s on 16 vCPUs (Intel Xeon)."]}}